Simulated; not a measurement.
{"formula": "SrCa2WN4", "space_group": "Pmn2_1", "property": "dielectric response", "method": {"name": "r²SCAN perturbation theory, at 0 K", "program": "dft", "known_error": "In our tests against measurements, in r²SCAN, electronic permittivities under 5, in transition metals' compounds, were typically 10% off (4 crystals), and static ones under 20 were 4% off (85, mostly measured at room temperature)."}, "notes": ["The indices and the reflectance, at normal incidence, hold well below the gap and above the vibrations, and the polarisability is by Clausius and Mossotti's relation. A single permittivity is a mean over directions, and the single index and the reflectance follow from the mean electronic permittivity. The principal indices are listed lowest first, and the birefringence is their spread.", "Tensors have x along a and y in the plane of a and b, and a Born tensor is that of the atom at its site's listed position, with a row for each direction of the field. An element's sites are numbered in the structure's order.", "The listed frequencies are harmonic, at Γ and transverse, with each degenerate set given once. Stability away from Γ wasn't calculated.", "The static permittivity is for a cell that keeps its shape, so it leaves out any part from a piezoelectric strain.", "The values leave out spin–orbit coupling.", "The remaining notes are on the crystal's structure and ground state.", "The gap in r²SCAN is typically 20 to 30% too narrow, by our tests."], "caution": "Some of these results are doubtful; see the notes after them.", "structure": {"cell": {"a": 7.8, "b": 6.479, "c": 5.544}, "sites": [["Sr", "2a", 0, 0.1552, 0], ["Ca", "4b", 0.245, 0.3265, 0.4922], ["W", "2a", 0, 0.8149, 0.4651], ["N", "2a", 0, 0.1023, 0.5287], ["N", "2a", 0, 0.7974, 0.1324], ["N", "4b", 0.2031, 0.6826, 0.5658]], "relaxed_in": "r²SCAN", "starting_structure": "a calculated one from the Alexandria database"}, "values": {"static_permittivity": 9.88, "electronic_permittivity": 4.64, "ionic_permittivity": 5.23, "refractive_index": 2.16, "principal_refractive_indices": [2.138, 2.161, 2.166], "birefringence": 0.028, "reflectance_below_the_gap": 0.134, "electronic_polarisability_Å3_per_formula_unit": 18.3, "static_permittivity_tensor": [[9.23, 0, 0], [0, 8.93, 0], [0, 0, 11.5]], "electronic_permittivity_tensor": [[4.67, 0, 0], [0, 4.57, 0], [0, 0, 4.69]], "born_charges_e": [{"site": "Sr", "mean": 2.39, "tensor": [[2.65, 0, 0], [0, 2.1, -0.07], [0, -0.37, 2.42]]}, {"site": "Ca", "mean": 2.29, "tensor": [[2.13, -0.32, -0.06], [0.16, 2.44, 0.03], [0.38, -0.16, 2.31]]}, {"site": "W", "mean": 3.09, "tensor": [[3.45, 0, 0], [0, 2.84, -0.11], [0, -0.08, 2.97]]}, {"site": "N1", "mean": -2.44, "tensor": [[-1.62, 0, 0], [0, -3.86, -0.38], [0, -0.6, -1.84]]}, {"site": "N2", "mean": -2.45, "tensor": [[-1.7, 0, 0], [0, -1.44, -0.1], [0, -0.07, -4.2]]}, {"site": "N3", "mean": -2.59, "tensor": [[-3.52, 1.15, -0.71], [0.86, -2.27, 0.28], [-0.82, 0.39, -1.99]]}], "infrared_active_frequencies_cm-1": [107, 112, 120, 121, 140, 151, 169, 191, 203, 206, 221, 227, 239, 250, 267, 282, 300, 310, 316, 371, 379, 407, 415, 427, 445, 455, 467, 519, 676, 682, 715, 718, 752, 890, 893], "permittivity_that_each_adds": [0.01, 0.01, 0.07, 0.04, 0.16, 0.78, 0.2, 0.12, 0.46, 0.45, 0.17, 0.02, 0.21, 0.08, 0.12, 0.06, 0.0, 0.04, 0.01, 0.03, 0.32, 0.02, 0.01, 0.08, 0.29, 0.06, 0.0, 0.12, 0.0, 0.53, 0.36, 0.38, 0.0, 0.0, 0.0], "other_optical_frequencies_cm-1": [78, 126, 154, 188, 239, 294, 344, 435, 522, 741], "highest_polar_longitudinal_frequency_cm-1": 894}, "ground_state": {"method": "r²SCAN", "program": "dft", "energy_above_hull_meV_per_atom": 18, "magnetic_order": "none"}, "notes_on_the_results": {"notes": ["The k-mesh may be coarse for the vibrations. It wasn't refined further, since a small error in their forces would change the static permittivity by under 4%.", "Of the 5.23 that the ions add to the mean permittivity, 0.78 comes from the vibration at 151 cm⁻¹ (kinetic energy 66% Sr and 22% W), 0.53 from that at 682 cm⁻¹ (90% N) and 0.46 from that at 203 cm⁻¹ (80% Ca and 14% W). The lowest vibration that adds 0.1 or more is at 140 cm⁻¹ (53% Sr, 25% Ca and 13% N), and adds 0.16. The polar vibrations' mean frequency, weighted by what each adds and taken over inverse squares, is 230 cm⁻¹. That leaves out those under 121 cm⁻¹, which together add only 0.09.", "The lowest optical vibration's kinetic energy is 44% Sr, 34% W and 16% N, and the highest one's 99% N.", "The remaining notes are on the crystal's structure and ground state.", "The crystal lies 18 meV per atom above another structure of this formula, a measured one (COD 7222546) in space group Pbca."]}, "run_times": {"this_property": ["r²SCAN DFPT Γ-point phonons, permittivity and Born charges with their ground state (16 atoms, 36 k-points, further k-points of its own for the field's response): 30 s on 16 vCPUs (AMD EPYC)."]}}